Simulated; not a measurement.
{"step": "(CH3)3CNH2* → (CH3)3CNH* + H*", "face": "tetragonal MoSi₂(110)", "about": "Part of a network of reactions for the thermal atomic layer deposition of MoSi2 on itself. The slab was cut from the crystal at rev-vdW-DF2's lattice (a = 3.215, c = 7.867 Å), and is 6.8 Å thick, with its lowest 50% of atoms held and Mo and Si outermost. In rev-vdW-DF2 its surface energy is 8% above that of the lowest face that was tried, (112), at chemical potentials midway between those of the film's equilibria with its two neighbouring solids. In rev-vdW-DF2's tests of this slab with Cl, CO and an adatom, a finer k-mesh than the energies' moved an energy of adsorption by up to 0.005 eV (0.2%), a wider cell (where the site was the same) by 0.007 eV (0.3%), and more held layers by 0.04 eV (2.1%), where the percentages are of those energies' mean size. The film is taken to be this form of the crystal, though it may grow in another, or be amorphous.", "method": "Plane-wave PAW DFT in our DFT code. rev-vdW-DF2 made the structures and vibrations, from starts that learned potentials proposed, and r²SCAN+rVV10, optB88-vdW and RPBE are single points on those structures. optB88-vdW is close kin to rev-vdW-DF2, so their agreement shows little, and RPBE has no dispersion, so it binds large fragments too weakly. A star marks what is adsorbed. Each fragment is alone in its cell on a clean face, where a film that grows is crowded and rough. Energies are electronic, with no zero-point energy unless they say so. The slab is Mo28Si56, with its lowest 42 atoms held, in a cell of 1.25 nm² by 25 Å, with a dipole correction. Its k-mesh is 2×2 shifted for structures and 3×3 for energies, which are extrapolated from a Gaussian smearing of 0.2 eV. Each energy had a search for lower electronic states. rev-vdW-DF2's also tested for a magnet, and the other methods have spin only where it found one. Wavenumbers are with the slab held still, so by the reduced mass the stretch of a bond to one of its atoms is too low, by up to about half where that atom is much the lighter. Reactants and products are each at their lowest found, and apart, from runs that aren't among those timed here. Free molecules and solids were relaxed in rev-vdW-DF2 too, in cells and meshes of their own, and each method has one cutoff for them and the slab. Atoms count as bonded within 1.22 times the sum of their covalent radii plus 0.1 Å, and hollows of different stacking aren't told apart.", "search": "The learned potential PET-MAD began 18 scans and 40 guesses with the bonds half made, and refined the lowest, which it also tried at 24 other places. Another learned potential climbed from 32 copies of the lowest tops. DFT tried 4 of the lowest paths, and a lower one may exist. Moves between sites and conformers are taken to be faster than the step. One calculator jumped between all these structures, which is the likely cause of any warning on its trajectory's energy.", "known_errors": ["Against 15 barriers of small molecules on Ru, Rh, Ir and NiAl, derived from measurements (three are those of functionals that match molecular beams, one of them RPBE), the mean absolute error was 0.41 eV (46% of the mean size) in rev-vdW-DF2, 0.50 (55%) in r²SCAN+rVV10, 0.35 (39%) in optB88-vdW and 0.16 (18%) in RPBE. On average rev-vdW-DF2 put the 7 from the gas 0.56 eV (77%) too low, the 5 splittings on the surface 0.29 eV (31%) too low and the 3 recombinations 0.28 eV (22%) too high. In rev-vdW-DF2, 29 differences between them of over 0.2 eV (0.87 on average) were 58% off, and 86% had the right sign. So rev-vdW-DF2 missed our pass mark (0.2 eV and 25%, with differences under 50% off and 85% right in sign). RPBE met it. Trends between faces are barely tested. No measured case had a halogen, a precursor or a large ligand, or was on Mo or a silicide.", "A random 162 steps were searched again on PET-MAD alone, about three times as hard and from another seed. In rev-vdW-DF2 its top was over 0.1 eV lower (about 14% of a typical barrier) in 24, and that much higher in 11. Only 10 of the lower ones were converged saddles that lead to the products, and those were at most 0.5 eV lower.", "As a test of the program alone, VASP made r²SCAN+rVV10 single points on the same structures for 1099 steps of smaller fragments without spin. Its barriers differed from our DFT code's by a mean 0.004 eV (0.6% of their mean size), and by at most 0.03."], "outcome": "The top is a saddle that was converged on DFT's forces, with a negative curvature along its mode. DFT relaxations from its two sides gave the structures before and after it. Those could stop at 0.05 eV/Å, so either may be a shelf and no true minimum.", "top_above_the_reactants_eV": {"rev-vdW-DF2": 1.37, "r²SCAN+rVV10": 1.46, "optB88-vdW": 1.42, "RPBE": 1.59, "range": "0.22 eV, 15% of their mean size (0.09 eV without RPBE)"}, "top_above_the_free_molecule_eV": {"rev-vdW-DF2": 0.0, "r²SCAN+rVV10": 0.04, "optB88-vdW": 0.0, "RPBE": 1.17, "range": "1.17 eV, 387% of their mean size (0.04 eV without RPBE)", "signs": "too near zero to tell"}, "reaction_energy_eV": {"rev-vdW-DF2": 0.16, "r²SCAN+rVV10": 0.18, "optB88-vdW": 0.17, "RPBE": 0.54, "range": "0.38 eV, 145% of their mean size (0.02 eV without RPBE)", "signs": "agree"}, "rates": {"about": "By transition-state theory, at kT/h over the highest in free energy of the top and the two sides, with no tunnelling, diffusion or count of equivalent paths. Where two fragments meet, a constant is per site, and is to be multiplied by both coverages. The adsorbate's atoms vibrate harmonically on a rigid slab, with imaginary modes and those under 50 cm⁻¹ raised to that, which understates the entropy of what is loosely bound.", "°C": [200, 300, 400], "forward": {"rev-vdW-DF2_zero_point_change_to_the_top_eV": -0.24, "rev-vdW-DF2_prefactor_over_the_top_at_300_°C_per_s": "1.8e+12", "log10_rate_constant_per_s": {"rev-vdW-DF2": [0.2, 2.4, 3.9], "r²SCAN+rVV10": [-0.8, 1.5, 3.2], "optB88-vdW": [-0.4, 1.9, 3.5], "RPBE": [-2.1, 0.4, 2.2], "range": [2.3, 2.0, 1.7], "range_without_RPBE": [1.0, 0.9, 0.7]}}, "backward": {"rev-vdW-DF2_zero_point_change_to_the_top_eV": -0.03, "rev-vdW-DF2_prefactor_over_the_top_at_300_°C_per_s": "8.5e+12", "log10_rate_constant_per_s": {"rev-vdW-DF2": [0.4, 2.6, 4.1], "r²SCAN+rVV10": [-0.4, 2.0, 3.6], "optB88-vdW": [-0.1, 2.2, 3.8], "RPBE": [2.1, 4.0, 5.3], "range": [2.5, 2.0, 1.7], "range_without_RPBE": [0.8, 0.6, 0.5]}}, "from_the_gas": {"about": "Of an ideal gas that is trapped at every collision, and then either leaves or takes this step, on 15 sites a nm².", "collisions_per_site_and_s_at_10_Pa": [9400.0, 8600.0, 7900.0], "log10_chance_per_collision": {"rev-vdW-DF2": [-3.3, -3.5, -3.6], "r²SCAN+rVV10": [-3.7, -3.8, -3.9], "optB88-vdW": [-3.3, -3.5, -3.6], "RPBE": [-15.9, -13.9, -12.4], "range": [12.6, 10.4, 8.8], "range_without_RPBE": [0.4, 0.3, 0.3]}}}, "in_rev-vdW-DF2": {"apart": {"(CH3)3CNH2*": "N to 1 Mo", "(CH3)3CNH*": "H to 1 Mo; N to 1 Mo and 1 Si", "H*": "H to 1 Mo"}, "along_the_path": {"before": {"eV_against_the_top_on_the_structures_mesh": -0.83, "parting_N14–H15_Å": 1.03, "bonded": "H to 1 Mo; N to 1 Si"}, "top": {"eV_against_the_top_on_the_structures_mesh": 0.0, "parting_N14–H15_Å": 1.5, "bonded": "H to 1 Mo (×2); N to 1 Si"}, "after": {"eV_against_the_top_on_the_structures_mesh": -1.27, "parting_N14–H15_Å": 3.15, "bonded": "H to 1 Mo (×2); N to 1 Mo and 1 Si"}}, "at_the_top": {"bonds_to_the_slab_Å": {"H2–Mo(s)": [2.14], "N14–Si(s)": [1.89], "H15–Mo(s)": [2.04]}, "own_bonds_Å": {"C1–C5": 1.53, "C5–C6": 1.54, "C5–C10": 1.53, "C5–N14": 1.49}, "bader_charge_e": -0.55, "bader_charges_e": {"C1": -0.02, "C5": 0.34, "C6": 0.01, "C10": 0.02, "N14": -1.23}, "work_function_eV": {"clean": 4.45, "with_it": 3.71}, "d_band_centre_of_the_bonded_atoms_when_clean_eV": -0.11, "largest_move_of_a_slab_atom_Å": 0.3, "wavenumbers_cm-1": "1251i 54 62 82 161 187 229 244 282 344 356 411 447 461 576 685 744 856 881 899 911 927 978 1004 1018 1151 1165 1202 1275 1317 1346 1369 1400 1425 1432 1445 1450 1474 2637 2929 2938 2971 2999 3004 3007 3015 3022 3324", "structure_Å": "C1 0.00 0.00 2.77; H2 0.75 -0.32 2.00; H3 0.63 0.37 3.60; H4 -0.62 0.83 2.43; C5 -0.84 -1.20 3.22; C6 0.08 -2.33 3.73; H7 0.66 -1.98 4.60; H8 0.77 -2.65 2.94; H9 -0.52 -3.20 4.04; C10 -1.80 -0.75 4.33; H11 -2.42 -1.59 4.67; H12 -1.24 -0.37 5.20; H13 -2.47 0.04 3.97; N14 -1.66 -1.70 2.09; H15 -2.62 -0.76 1.43; H16 -2.26 -2.48 2.41; Mo(s) 0.47 0.09 -0.09; Si(s) -1.13 -1.95 0.29; Mo(s) -3.81 -1.39 -0.09"}}, "notes": ["No barrier was sought between the gas and its adsorbed state."], "run_times": ["a search for a fragment's poses with the learned potential PET-MAD (100 atoms): 469 s on 16 vCPUs (AMD EPYC).", "a search for a step's saddles with the learned potential PET-MAD (100 atoms): 861 s on 16 vCPUs (Intel Xeon).", "rev-vdW-DF2 search for a saddle and its ends in our DFT code, with the learned potential PET-MAD choosing the steps, 2 runs (100 atoms): 761 to 1,241 s each on 16 vCPUs (AMD EPYC, Intel Xeon).", "rev-vdW-DF2 relaxation of a slab in our DFT code (84 atoms): 23 s on 16 vCPUs (AMD EPYC).", "rev-vdW-DF2 single point on a slab in our DFT code, with a search for lower electronic states, 3 runs (84 to 100 atoms): 23 to 520 s each on 16 vCPUs (AMD EPYC, Intel Xeon).", "r²SCAN+rVV10 single point on a slab in our DFT code, with a search for lower electronic states, 2 runs (84 to 100 atoms): 89 to 255 s each on 16 vCPUs (AMD EPYC, Intel Xeon).", "optB88-vdW single point on a slab in our DFT code, with a search for lower electronic states, 2 runs (84 to 100 atoms): 34 to 58 s each on 16 vCPUs (AMD EPYC).", "RPBE single point on a slab in our DFT code, with a search for lower electronic states, 2 runs (84 to 100 atoms): 37 to 56 s each on 16 vCPUs (AMD EPYC, Intel Xeon).", "searches for saddles and their ends with a learned potential, and not DFT (100 atoms): 23 s on one shared H100.", "rev-vdW-DF2 force constants of an adsorbate by finite differences in our DFT code, 3 runs (100 atoms): 357 to 817 s each on 16 vCPUs (AMD EPYC)."]}